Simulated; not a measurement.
{"formula": "Ga3AlP4", "space_group": "P-43m", "property": "a dopant's or impurity's charge states, levels and formation energy", "of": {"defect": "Ce on Ga's site"}, "series": ["Guests on Ga's site in Ga3AlP4 (P-43m)", "Ce on Ga's site in different crystals"], "results": {"r²SCAN": {"method": {"name": "r²SCAN supercell at one k-point, searched from several starting structures in PBEsol, corrected for its size, and set against HSE06's band edges, with the energies of the states that are stable or nearly so from a larger supercell of 96 atoms", "program": "VASP 6.6.1 for the supercells and the alignment of the band edges, and our DFT code for the host's permittivities, gap in HSE06 and competing phases, with our own scripts for the search, the relaxations and the size correction", "known_error": "Levels of a 4f shell weren't checked against measurement. In r²SCAN, Eu's lay 1.1 and 2.9 eV nearer the valence band, in two crystals, than an empirical model of spectra puts them. Formation energies were checked only for 8 interstitial 3d metals in Si, and were 0.43 eV (16%) from measured ones on average, and mostly too low.", "formation_energies": "They are VASP's, all lowered by 0.01 eV, which is our DFT code's difference from it on single points at a charge of 0, each with its own elements. That is because VASP's PAW files here are lighter."}, "values": {"host_band_gap_in_HSE06_eV": 2.29, "stable_charges": [1, 0], "transition_levels": [{"charges": "+1/0", "above_valence_band_eV": 0.45, "below_conduction_band_eV": 1.84}], "formation_energy_with_fermi_level_at_valence_band_top_eV": {"+2": 3.19, "+1": 2.59, "0": 3.03, "-1": 5.69, "-2": 8.44}, "formation_energy_with_fermi_level_in_mid_gap_eV": 3.03, "growth_for_these_energies": {"favours_the_defect": "most", "chemical_potentials_from_elements_at_0_K_eV": {"Ce": -3.47, "Ga": -0.95}, "in_equilibrium_with": ["solid GaP from the Materials Project", "solid CeP from the Materials Project"]}, "unpaired_electrons": {"+1": 0, "0": 1}, "capture_of_a_carrier": {"charge_before": 1, "captures": "electron", "zero_phonon_line_eV": 1.84, "relaxation_energy_eV": 0.23, "mean_phonon_energy_meV": 28, "huang_rhys_factor": null, "classical_barrier_to_nonradiative_capture_eV": 2.75, "emission_peak_if_radiative_eV": 1.61, "emission_width_at_300_K_eV": 0.27}}, "bader_charges": {"method": "Bader's partition of r²SCAN's density in our DFT code, on VASP's structures and spins, in units of e. They are usually much smaller than formal charges.", "by_the_cell's_charge": {"+1": {"guest": 1.7, "atom_that_it_replaces": 0.92, "nearest_neighbours": [{"element": "P", "count": 4, "mean_charge": -1.32, "in_the_perfect_crystal": -1.24}]}, "0": {"guest": 1.64, "atom_that_it_replaces": 0.92, "nearest_neighbours": [{"element": "P", "count": 4, "mean_charge": -1.43, "in_the_perfect_crystal": -1.24}]}}}, "second_code": {"method": "Our DFT code repeated the stable states in r²SCAN as single points on VASP's structures and spins, with its own PAW files and its own energies of the elements. It then searched each for a lower electronic state, with the spin free and the atoms held. The structures, the band edges, any change in a larger supercell and any hydrogen-like estimate are taken from the first calculation, so those aren't checked.", "levels_above_valence_band": {"(+1/0)": {"VASP_eV": 0.45, "dft_eV": 0.43, "difference_as_percent_of_the_gap": -0.7}}, "formation_energy_from_the_elements_in_mid_gap": {"VASP_eV": 0.53, "dft_eV": 0.52, "difference_as_percent": -0.8}, "search_by_charge": {"+1": "It found no state more than 0.05 eV lower.", "0": "It found no state more than 0.05 eV lower."}}, "g0w0": {"method": "Our DFT code ran G₀W₀ from r²SCAN, without spin–orbit coupling, on the host's own cell, with a k-mesh of 3×3×3, and on the defect's closed shells, with the supercell's 48 sites and one k-point. A closed shell's quasiparticle gives the level with the atoms held, and our own code corrects that for the cell's size, taking its charge as a point. VASP's energy of the relaxation that follows is added where an electron leaves, and subtracted where one arrives. A level that takes several electrons at once is the mean of its steps. These levels weren't converged in the cell's size or checked against measurements, and a d or f level can depend strongly on the functional from which G₀W₀ starts.", "host's_gap_eV": 2.5, "levels": {"(+1/0)": {"r²SCAN's_level_as_percent_of_HSE06's_gap": 20, "doubt": "Our DFT code warned of this quasiparticle, or it mixes several of r²SCAN's orbitals.", "G₀W₀'s_level_above_its_valence_band_eV": 0.62, "as_percent_of_its_gap": 25, "steps": [{"from_charge": 1, "to_charge": 0, "G₀W₀'s_level_with_the_atoms_held_eV": 0.82, "r²SCAN's_relaxation_energy_eV": 0.23, "change_in_a_larger_supercell_eV": 0.03}]}}}}, "HSE06": {"method": {"name": "HSE06 supercell at one k-point, with the atoms relaxed from where r²SCAN left them after a search in PBEsol, and corrected for its size, with r²SCAN's changes of energy in a larger supercell of 96 atoms", "program": "Our DFT code, after the semilocal runs in VASP 6.6.1, with our own scripts for the search, the relaxations and the size correction", "known_error": "Levels of a 4f shell weren't checked against measurement. In r²SCAN, Eu's lay 1.1 and 2.9 eV nearer the valence band, in two crystals, than an empirical model of spectra puts them."}, "values": {"host_band_gap_eV": 2.29, "stable_charges": [0], "transition_levels": []}}, "DD-RSH-CAM": {"method": {"name": "DD-RSH-CAM supercell at one k-point, with the atoms relaxed from where r²SCAN left them after a search in PBEsol, and corrected for its size, with r²SCAN's changes of energy in a larger supercell of 96 atoms", "program": "Our DFT code, after the semilocal runs in VASP 6.6.1, with our own scripts for the search, the relaxations and the size correction", "known_error": "Levels of a 4f shell weren't checked against measurement. In r²SCAN, Eu's lay 1.1 and 2.9 eV nearer the valence band, in two crystals, than an empirical model of spectra puts them."}, "values": {"host_band_gap_eV": 2.37, "stable_charges": [0], "transition_levels": []}}}, "agreement": "The functionals r²SCAN, HSE06 and DD-RSH-CAM disagree on whether this defect can turn positive (a donor level): in r²SCAN it is stable at a charge of +1 and 0; in HSE06 and DD-RSH-CAM at 0. A level counts here however deep it is, and needn't dope the crystal. No level has a value in two of them. These results aren't independent: the hybrids start from r²SCAN's structures and spins, or from each other's, and try no other charge, and r²SCAN takes HSE06's band edges.", "formation_energy_from_the_elements_in_mid_gap": {"about": "The guest comes from its element at 0 K, and any atom that it replaces returns to its own, so no compound limits their chemical potentials. The Fermi level is in the middle of HSE06's gap, and each method has its own lowest charge there. The elements have r²SCAN's structures and magnetic orders in each method, but for weak moments and moves worth under 0.05 eV, and any change that r²SCAN found in a larger supercell is added in each. Unless it's noted otherwise, the r²SCAN and rev-vdW-DF2 values are VASP's, shifted by our DFT code's difference from it on single points in r²SCAN. The HSE06 value comes from the same code and supercells as its levels, with no dispersion forces. The rev-vdW-DF2 value comes from single points in VASP on r²SCAN's structures and spins, at each charge within 0.5 eV of the lowest in r²SCAN. HSE06's and rev-vdW-DF2's formation energies haven't been checked against measurements. HSE06's value rests on elemental Ce, and a hybrid is poorly suited to a metal with partly filled d bands.", "r²SCAN": {"program": "VASP, shifted towards our DFT code", "charge": 0, "energy_eV": 0.52}, "HSE06": {"program": "our DFT code", "charge": 0, "energy_eV": -0.25, "by_charge_with_fermi_level_at_valence_band_top_eV": {"0": -0.25}}, "rev-vdW-DF2": {"program": "VASP, shifted towards our DFT code", "charge": 0, "energy_eV": 1.12}, "agreement": {"on_the_sign": "they disagree", "spread_eV": 1.37, "spread_as_percent_of_the_mean_size": 217}}, "explaining_quantities": {"about": "These are for the first supercell, and the charges that came out stable, except those whose energy is only an estimate. Each functional relaxes from the last one's structure, and stops once it's predicted to gain under 8 meV more (16 in r²SCAN, after its first step), so distances may be a few hundredths of an Å off its own minimum, or still the last one's. One k-point can split bonds that should be equal, by as much as 6% for a soft centre in a narrow gap, and so a splitting of that size doesn't show a real distortion. A guest's move off its site may be false too. Orbitals are Kohn–Sham ones at the supercell's one k-point, which misses the band edges, and count from that functional's own valence-band top with no correction for the cell's charge, so they aren't transition levels. The nearest atoms needn't all be bonded.", "host_band_edges_on_r²SCAN's_structure_with_the_mean_potentials_aligned": {"r²SCAN": {"valence_band_top_eV": 0.0, "conduction_band_bottom_eV": 1.89}, "HSE06": {"valence_band_top_eV": -0.26, "conduction_band_bottom_eV": 2.03}}, "host_static_permittivity_in_r²SCAN_principal_values": [10.9, 10.9, 10.9], "r²SCAN": {"moments_and_shares": "within VASP's atomic spheres", "nearest_atoms_of_the_replaced_atom_Å": {"P": [2.36, 2.36, 2.36, 2.36]}, "by_charge": {"+1": {"nearest_atoms_Å": {"P": [2.63, 2.63, 2.63, 2.98]}, "guest_off_its_site_Å": 0.8, "largest_move_of_a_host_atom_Å": 0.43, "the_cell's_moment_μB": 0, "highest_filled_orbital": {"eV": -0.49, "percent_on_the_guest": 24}, "lowest_empty_orbital": {"eV": 0.41, "percent_on_the_guest": 96}}, "0": {"nearest_atoms_Å": {"P": [2.7, 2.71, 2.72, 2.75]}, "guest_off_its_site_Å": 0.19, "largest_move_of_a_host_atom_Å": 0.44, "the_cell's_moment_μB": 1, "moment_on_the_guest_μB": 0.93, "highest_filled_orbital": {"eV": 0.81, "percent_on_the_guest": 96}, "lowest_empty_orbital": {"eV": 1.75, "percent_on_the_guest": 98}}}}, "HSE06": {"moments_and_shares": "Hirshfeld's and Voronoi's, in our DFT code", "nearest_atoms_of_the_replaced_atom_Å": {"P": [2.36, 2.36, 2.36, 2.36]}, "by_charge": {"0": {"nearest_atoms_Å": {"P": [2.72, 2.72, 2.74, 2.76]}, "guest_off_its_site_Å": 0.16, "largest_move_of_a_host_atom_Å": 0.43, "the_cell's_moment_μB": 1, "moment_on_the_guest_μB": 1.01, "highest_filled_orbital": {"eV": -0.31, "percent_on_the_guest": 36}, "lowest_empty_orbital": {"eV": 2.5, "percent_on_the_guest": 7}}}}, "DD-RSH-CAM": {"moments_and_shares": "Hirshfeld's and Voronoi's, in our DFT code", "nearest_atoms_of_the_replaced_atom_Å": {"P": [2.37, 2.37, 2.37, 2.37]}, "by_charge": {"0": {"nearest_atoms_Å": {"P": [2.72, 2.72, 2.74, 2.76]}, "guest_off_its_site_Å": 0.18, "largest_move_of_a_host_atom_Å": 0.45, "the_cell's_moment_μB": 1, "moment_on_the_guest_μB": 1.01, "highest_filled_orbital": {"eV": -0.34, "percent_on_the_guest": 8}, "lowest_empty_orbital": {"eV": 2.62, "percent_on_the_guest": 7}}}}}, "structure": {"host": {"relaxed_in": "r²SCAN", "relaxed_by": "our DFT code", "cell": {"a": 5.459}, "sites": [["Ga", "3c", 0, 0.5, 0.5], ["Al", "1a", 0, 0, 0], ["P", "4e", 0.25, 0.25, 0.25]], "starting_structure": "an ordered model of a disordered alloy, made by putting other elements into a structure from the Materials Project or the Crystallography Open Database and relaxing it with the learned potential PET-OMat"}, "defect_in_r²SCAN": {"supercell_vectors_Å": [[-5.459, -5.459, 5.459], [-5.459, 5.459, 5.459], [-5.459, 0.0, -10.919]], "the_16_nearest_atoms_from_the_guest_by_charge_Å": {"+1": [["P", -1.1, 1.09, -2.13], ["P", 2.11, 1.11, 1.12], ["P", -1.09, -2.12, 1.11], ["P", 1.71, -1.73, -1.71], ["Ga", -2.33, 2.36, -0.52], ["Ga", -2.34, -0.51, 2.35], ["Al", 0.53, 2.38, 2.37], ["P", -0.9, 0.91, 3.59], ["P", -3.59, 0.91, 0.9], ["P", -0.9, 3.61, 0.92], ["Ga", -2.32, -3.29, -0.5], ["Al", 0.49, 2.34, -3.28], ["Al", 0.51, -3.29, 2.35], ["Ga", 3.29, -0.49, 2.35], ["Ga", 3.31, 2.33, -0.47], ["Ga", -2.34, -0.5, -3.31]], "0": [["P", -1.51, 1.46, -1.7], ["P", 1.7, 1.45, 1.53], ["P", -1.45, -1.75, 1.48], ["P", 1.56, -1.65, -1.54], ["Ga", -2.71, 2.65, -0.08], ["Al", 0.12, 2.65, 2.73], ["Ga", -2.69, -0.18, 2.69], ["Al", 0.09, 2.65, -2.87], ["Ga", 2.91, 2.64, -0.07], ["Ga", -2.7, -0.16, -2.87], ["Ga", 2.88, -0.16, 2.72], ["Ga", -2.7, -2.96, -0.07], ["Ga", 2.86, -0.17, -2.81], ["Al", 0.1, -2.95, 2.72], ["Al", 0.1, -2.92, -2.83], ["Ga", 2.86, -2.93, -0.08]]}}}, "notes": {"on all the methods": ["Charges from +2 to −3 were calculated, in a supercell of 48 atoms whose images lie 9.5 Å apart. There, at one mean-value k-point, away from Γ, VASP relaxed 66 defect structures with PBEsol, and then, with r²SCAN, the best at each charge that the defect held. A relaxation stops, often at its first step in the second functional, once it is predicted to gain under 4 meV more in the first or 8 meV in the second (16 after its first step), and that gain is counted. One that runs out of steps may have up to 50 meV left. The size correction (after Kumagai and Oba) uses a static permittivity of 10.9. Of the structures in PBEsol, 28 began from random distortions, at charges of +1, 0 and −1. Where PBEsol left other forms near the best there, the lowest few were relaxed in r²SCAN too. Last, six in PBEsol began from the best structure of a nearby charge. That stage, with its finds carried to nearby charges, lowered the first supercell's own state by 0.08 eV at 0. Since the first supercell's size can decide between close structures, four more of them, at charges of +1, 0 and −1, were relaxed in r²SCAN in a larger one too. Of those, one gave no usable energy. No clearly lower state came of that. That gave a lower state, in the first supercell by 0.11 eV at −2 (from 3 to 1 μB).", "Only the nearest neighbours are listed, so longer bonds may be left out.", "Every value leaves out spin–orbit coupling, which in r²SCAN narrows the host's gap by 0.02 eV (1%).", "The host was relaxed with its symmetry kept. On a coarser k-mesh that both codes took, VASP's gap with the supercell's PAW files differs from our DFT code's in HSE06 by +0.000 eV (+0.0%), and in DD-RSH-CAM by +0.007 eV (+0.3%).", "DD-RSH-CAM's share of exact exchange comes from the electronic permittivity in r²SCAN, and wasn't made self-consistent. Fitted to the screening in the random-phase approximation on r²SCAN's bands, its inverse range is 1.25 Å⁻¹.", "The search can still miss a lower structure. In 91 settled defects of a random sample, twelve further random starting structures at each charge that they held lowered the least energy at some Fermi level by over 0.1 eV in 11, in r²SCAN's first supercell. The median of those falls was 0.4 eV (17% of the gap), and the largest 1.9 eV. Counting unstable charges too, 27 of 424 states fell by over 0.1 eV. This record's values include no such further random structures.", "At a charge of 0, the stage with random starts replaced the search's earlier state, for a gain of under 0.5 eV. That earlier state may not have gone on to any larger supercell or hybrid, where it could be the lower. ", "To scale any error here, 0.1 eV is 4.4% of this crystal's gap in HSE06. The tests and other runs of ours that the methods' notes cite mostly used earlier builds of the programs."], "on r²SCAN": ["Aligned by the mean electrostatic potential, HSE06's valence-band top lies 0.26 eV below r²SCAN's, and its conduction-band bottom 0.14 eV above r²SCAN's, whose gap is 1.89 eV with the supercell's settings. Unless it is said below, a deep level stays put while those edges move, so its depth changes by that edge's shift.", "With r²SCAN, VASP also relaxed the states that are stable or nearly so in a larger supercell, of 96 atoms whose images lie 13.4 Å apart, and corrected them likewise. That changed their energies by +0.06 eV at +1, +0.09 eV at 0 and +0.28 eV at −1. The results include those changes, while the structures and the relaxation that follows a capture are the first cell's. Any other charge takes the change of the nearest one that was repeated. Counting from the valence-band top, the first cell alone gave (+1/0) at 0.41 eV.", "No negative state was found to be stable in the gap (though the crossing (0/−1) lies only 0.37 eV inside the conduction band).", "At a charge of +1, it has 4 P at 2.63 to 2.98 Å, where Ga had 4 P at 2.36 Å, and lies 0.8 Å off the site. At a charge of 0, with one unpaired electron and 95% of the atoms' spin on one Ce, it has 4 P at 2.70 to 2.75 Å, where Ga had 4 P at 2.36 Å.", "These energies put the crystal 3 meV per atom above its competing phases of other formulas, which is within the functional's error, so it is taken as level with them, which narrows the chemical potentials' range or fixes them.", "At a charge of +1 the defect can capture an electron from the conduction-band bottom, which frees 1.84 eV. The atoms then move, by 7.8 amu^½ Å in mass-weighted distance, and give 0.23 eV to phonons, so the emission peaks at 1.61 eV. Of that relaxation, 0.04 eV is the correction for the cell's size, mostly for the ions' polarisation beyond it. The motion and its forces are only those within the cell. By the forces that set off that motion, the phonons' mean energy is 28 meV. That makes the band 0.19 eV wide at half its height in the cold, and 0.27 eV at 300 K. The two states' parabolas cross 2.8 eV up, which is the classical barrier to capture without light. Any error in HSE06's gap passes into these energies. Stiff modes rule the phonons' mean energy, and far softer ones the atoms' motion, so that Huang–Rhys factor can't be trusted. This isn't the light of a transition within Ce's own d or f shells, which wasn't calculated. In our tests of an earlier version of this method in GaN, emission peaks were 0.15 to 0.9 eV too low, or 4 to 26% of its gap.", "Where Ce has a partly filled d or f shell, its levels are less sure, since r²SCAN misplaces such a shell. Spin–orbit coupling is left out, though it is strong in the f shell of Ce.", "With the Fermi level at the valence-band top, the formation energy is 11.52 eV at a charge of −3. By these runs that charge is never stable, and in a larger cell the defect may not keep it.", "At a charge of +2 and −2, where it isn't stable, the last carriers may be the band's own, which only so small a cell holds near the defect.", "The chemical potentials rest on energies at 0 K in r²SCAN, by our DFT code, of the elements, the host and any competing phases, each relaxed within its symmetry and searched for lower magnetic states in small cells. Those phases were picked from lists of known and predicted crystals by earlier calculations and learned potentials' estimates, so one may have been missed. Unmeasured cells that seem to be only the host with a little of the guest weren't counted.", "The formation energy depends only on the difference between the two chemical potentials, and other pairs may give the same."], "on HSE06": ["Our DFT code then relaxed the perfect cell and seven of the defect's structures in HSE06, on the same lattice. The perfect cell's atoms hardly moved. The valence-band top and the gap of 2.29 eV are HSE06's by our DFT code for the crystal's own cell, whose atoms were relaxed likewise, but on a k-mesh and with its symmetry kept. That hardly changed the gap.", "At each structure's end our DFT code searched for a lower electronic state, with the net spin free. The atoms were held in that search, so it can miss a state that is lower only once they have moved. For the states that count it found none more than 0.03 eV lower.", "With r²SCAN, VASP also relaxed the states that are stable or nearly so in a larger supercell, of 96 atoms whose images lie 13.4 Å apart, and corrected them likewise. That changed their energies by +0.06 eV at +1, +0.09 eV at 0 and +0.28 eV at −1. HSE06 wasn't run in that cell, and its energies at those charges are given the same changes. Any other charge takes the change of the nearest one that was repeated.", "The defect is neutral at every Fermi level, with no level found in the gap. No positive state was found to be stable in the gap (though the crossing (+1/0) lies only 0.17 eV inside the valence band). No negative state was found to be stable in the gap.", "Counting from the valence-band top, the study from r²SCAN's energies, in the same gap, has (+1/0) at 0.45 eV.", "At a charge of 0, with one unpaired electron and 99% of the atoms' spin on one Ce, it has 4 P at 2.72 to 2.76 Å, where Ga had 4 P at 2.36 Å.", "At a charge of +1 it can rearrange, but the best such structure that was found misses being stable by 0.17 eV where it comes nearest: it has 4 P at 2.60 to 2.88 Å, where Ga had 4 P at 2.36 Å, and lies 0.7 Å off the site.", "The defect's own relaxation in HSE06 gained 0.04 eV at +2, 0.04 eV at +1, 0.01 eV at 0, 0.05 eV at −1, 0.03 eV at −2 and 0.04 eV at −3.", "Where Ce has a partly filled d or f shell, its levels are less sure, since its starting structures and spins come from semilocal functionals, and a hybrid too can misplace such a shell. Spin–orbit coupling is left out, though it is strong in the f shell of Ce."], "on DD-RSH-CAM": ["Our DFT code then relaxed the perfect cell and seven of the defect's structures in DD-RSH-CAM, on the same lattice. The perfect cell's atoms moved by up to 0.01 Å, which gained 0.01 eV, and the defect's structures were given the same moves beforehand. The valence-band top and the gap of 2.38 eV are DD-RSH-CAM's by our DFT code for the crystal's own cell, whose atoms were relaxed likewise, but on a k-mesh and with its symmetry kept. That widened the gap by 0.01 eV. DD-RSH-CAM's share of exact exchange falls from 100% at short range to 11% at long range, which is the inverse of the crystal's electronic permittivity, and is half way between at 0.4 Å.", "At each structure's end our DFT code searched for a lower electronic state, with the net spin free. The atoms were held in that search, so it can miss a state that is lower only once they have moved. For the states that count it found none more than 0.03 eV lower.", "With r²SCAN, VASP also relaxed the states that are stable or nearly so in a larger supercell, of 96 atoms whose images lie 13.4 Å apart, and corrected them likewise. That changed their energies by +0.06 eV at +1, +0.09 eV at 0 and +0.28 eV at −1. DD-RSH-CAM wasn't run in that cell, and its energies at those charges are given the same changes. Any other charge takes the change of the nearest one that was repeated.", "The defect is neutral at every Fermi level, with no level found in the gap. No positive state was found to be stable in the gap (though the crossing (+1/0) lies only 0.17 eV inside the valence band). No negative state was found to be stable in the gap (though the crossing (0/−1) lies only 0.43 eV inside the conduction band).", "Counting from the valence-band top, the study from r²SCAN's energies, in HSE06's gap of 2.3 eV, has (+1/0) at 0.45 eV. That puts (+1/0) 1.84 eV below HSE06's conduction-band bottom.", "At a charge of 0, with one unpaired electron and 99% of the atoms' spin on one Ce, it has 4 P at 2.72 to 2.76 Å, where Ga had 4 P at 2.37 Å.", "At a charge of +1 it can rearrange, but the best such structure that was found misses being stable by 0.17 eV where it comes nearest: it has 4 P at 2.59 to 2.86 Å, where Ga had 4 P at 2.37 Å, and lies 0.7 Å off the site.", "In DD-RSH-CAM some of the charge is in a band at a charge of −3, so that state is left out.", "The defect's own relaxation in DD-RSH-CAM gained 0.07 eV at +2, 0.09 eV at +1, 0.01 eV at 0, 0.06 eV at −1 and 0.06 eV at −2.", "Where Ce has a partly filled d or f shell, its levels are less sure, since its starting structures and spins come from semilocal functionals, and a hybrid too can misplace such a shell. Spin–orbit coupling is left out, though it is strong in the f shell of Ce."]}, "run_times": ["HSE06 single point, with a search for lower states, in our DFT code (48 atoms): 96 s on 8 vCPUs (AMD EPYC).", "HSE06 relaxation, with a search for lower states, in our DFT code, 8 runs (48 atoms): 35 to 1,110 s each on 8 vCPUs (AMD EPYC, Intel Xeon).", "HSE06 band edges of the host in our DFT code (8 atoms): 6 s on 16 vCPUs (AMD EPYC).", "HSE06 relaxation of the host's own cell in our DFT code (8 atoms): 9 s on 8 vCPUs (AMD EPYC).", "HSE06 band edges of the host in our DFT code (8 atoms): 7 s on 8 vCPUs (AMD EPYC).", "DD-RSH-CAM single point, with a search for lower states, in our DFT code (48 atoms): 88 s on 8 vCPUs (AMD EPYC).", "DD-RSH-CAM relaxation, with a search for lower states, in our DFT code, 8 runs (48 atoms): 55 to 4,213 s each on 8 vCPUs (AMD EPYC, Intel Xeon).", "DD-RSH-CAM band edges of the host in our DFT code (8 atoms): 7 s on 16 vCPUs (AMD EPYC).", "DD-RSH-CAM relaxation of the host's own cell in our DFT code (8 atoms): 35 s on 8 vCPUs (Intel Xeon).", "DD-RSH-CAM band edges of the host in our DFT code (8 atoms): 15 s on 8 vCPUs (AMD EPYC).", "HSE06 single point of a reference in our DFT code, 2 runs (1 to 4 atoms): 15 to 23 s each on 8 vCPUs (AMD EPYC).", "r²SCAN single point, with a search for lower states, in our DFT code, 3 runs (48 atoms): 35 to 148 s each on 8 vCPUs (AMD EPYC, Intel Xeon).", "r²SCAN single point of a reference in our DFT code, 2 runs (1 to 4 atoms): 6 to 9 s each on 8 vCPUs (AMD EPYC, Intel Xeon).", "G₀W₀ of the host in our DFT code (8 atoms): 8 s on 16 vCPUs (AMD EPYC).", "G₀W₀ of a doped supercell in our DFT code (48 atoms): 32 s on 16 vCPUs (AMD EPYC)."]}